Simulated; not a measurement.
{"formula": "SrCaSn", "space_group": "Pnma", "property": "large polarons", "method": {"name": "r²SCAN, by Fröhlich's model and Feynman's solution of it, from the band masses, the Born charges and the vibrations at Γ", "program": "dft", "known_error": "In our tests on six simple semiconductors and halides, the electrons' coupling lay within 20% of the value that follows from measurements in five (listed by Devreese, arXiv:cond-mat/0004497) and was half of it in CuCl (whose measured phonon we took from memory), and holes, edges of d or f bands and compounds of Pb, Bi or Po weren't tested."}, "notes": ["Spin–orbit coupling is left out. Where an edge is made of the levels of Sn, other than s levels, it can change that carrier's mass severalfold, and the other values change with the mass.", "Masses are in electron masses, at the polar phonons' energy from each band edge, and α is the Fröhlich coupling. The model leaves out short-range forces, which can trap a carrier whatever its α.", "Here k is in the reciprocal vectors of the cell that is given."], "caution": "Some of these results are doubtful; see the notes after them.", "structure": {"cell": {"a": 8.455, "b": 5.17, "c": 9.609}, "sites": [["Sr", "4c", 0.0211, 0.25, 0.1821], ["Ca", "4c", 0.1488, 0.25, 0.5714], ["Sn", "4c", 0.2652, 0.25, 0.8916]], "relaxed_in": "r²SCAN", "starting_structure": "a measured one from the Crystallography Open Database"}, "values": {"electron_frohlich_coupling": 0.528, "electron_polaron_binding_meV": 9.1, "electron_polaron_mass_m_e": 0.27, "hole_frohlich_coupling": 0.719, "hole_polaron_binding_meV": 12, "hole_polaron_mass_m_e": 0.53, "mean_longitudinal_polar_phonon_meV": 17}, "ground_state": {"method": "r²SCAN", "program": "dft", "energy_above_hull_meV_per_atom": 0, "magnetic_order": "none"}, "notes_on_the_results": {"notes": ["ε∞ is 13.09 and ε₀ is 23.0, and 1/ε∞ − 1/ε₀, as a mean over directions, is 0.0329. The longitudinal polar modes that screen most lie between 13 and 23 meV.", "Electrons, at Γ: the conductivity mass is 0.24, and α uses ⟨√m⟩² = 0.32. Summed over the polar modes, α is 0.53, and with a mean phonon of 17 meV the length √(ħ/2mω) is 26.3 Å. The polaron is bound by 9.1 meV, and its mass is 0.27. With the band's anisotropy, the coupling adds to the polaron's mass, to first order, as α = 0.71 would in a round band. By direction and band, the masses run from about 0.10 to 0.87 or more, so one mass stands for them only roughly.", "Holes, at a point near k = (0, 0.05, 0): the conductivity mass is 0.44, and α uses ⟨√m⟩² = 0.59. Summed over the polar modes, α is 0.72, and with a mean phonon of 17 meV the length √(ħ/2mω) is 19.4 Å. The polaron is bound by 12.4 meV, and its mass is 0.53. With the band's anisotropy, the coupling adds to the polaron's mass, to first order, as α = 1.04 would in a round band. By direction and band, the masses run from about 0.16 to 1.8 or more, so one mass stands for them only roughly.", "Each band within 0.12 eV of an edge is calculated out to 0.4 Å⁻¹ from it, and interpolated smoothly between the calculated directions. The conductivity mass is from the carriers' mean squared speed in those bands, by Boltzmann's weights. Their kT is set to two fifths of the phonons' energy, so that a parabolic band's current would be carried at that energy.", "For the coupling and the range of masses, a band is taken as a parabola in each direction, which understates α and the polaron's mass where it flattens further out. Where it doesn't reach the phonons' energy, the parabola is fitted where it comes nearest to that, and is rough. In the coupling, a split-off band counts by its Boltzmann factor at 300 K, or is left out if it's over 0.04 eV away and flat in some direction. A polaron's mass is the conductivity mass times the factor that Feynman's whole solution gives for the ellipsoid that best fits its band.", "With so narrow a calculated gap, ε∞ and a light band's mass can be far off, and the polarons' values with them.", "The remaining notes are on the crystal's structure and ground state.", "At its size, the gap in r²SCAN is typically 20 to 40% too narrow, by our tests, and can be under half the real one."]}, "run_times": {"this_property": ["r²SCAN DFPT Γ-point phonons, permittivity and Born charges with their ground state (12 atoms, 90 k-points, further k-points of its own for the field's response): 2.3 min on 16 vCPUs (AMD EPYC).", "r²SCAN single point with band energies, 2 runs (12 atoms, 60 k-points): 10 s (bands at 56 k-points) and 16 s (bands at 99 k-points) on 16 vCPUs (AMD EPYC).", "r²SCAN single point with band energies, 4 runs (12 atoms, 60 k-points): from 12 s (bands at 1 k-point) to 41 s (bands at 169 k-points) on 4 vCPUs, summing to 85 s.", "Together these used 49 vCPU-minutes."]}}